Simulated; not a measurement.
{"formula": "Na3MnIn3Br8", "space_group": "R-3m", "property": "magnetic ground state among collinear orders", "method": {"name": "r²SCAN+U+rVV10 (U = 1.7 eV on Mn)", "program": "dft", "known_error": "On oxides and halides with a U in our tests, it told rightly whether a magnet has a net moment or is an antiferromagnet in 158 of 184, missed measured ordered moments by 0.3 μB on average, and gave an order to 10 of 11 that really have none. Its competing phases and elements may have used any of our builds. Put on one zero, their energies agreed within 0.13 meV per atom in nine of ten, but about one magnetic run in fifty ended in another state."}, "notes": ["The moments are spins alone, and a site's is that within a sphere whose radius is about 0.4 of its atom's shortest bond.", "In our tests on five chlorides and bromides, the gap in r²SCAN with a U was up to 1.5 eV too narrow."], "caution": "Some of these results are doubtful; see the notes after them.", "structure": {"cell": {"a": 8.38, "c": 23.09}, "sites": [["Na", "9d", 0.5, 0, 0.5], ["Mn", "3b", 0, 0, 0.5], ["In", "9e", 0.5, 0, 0], ["Br", "6c", 0, 0, 0.2379], ["Br", "18h", 0.1547, 0.8453, 0.5672]], "relaxed_in": "r²SCAN+U+rVV10 (U = 1.7 eV on Mn)", "starting_structure": "a calculated one from the Alexandria database"}, "values": {"magnetic_order": "antiferromagnetic", "kind_of_order_is_decided_in_this_method": false, "net_moment_μB_per_formula_unit": 0.0, "site_moments_μB": {"Mn": [4.59, -4.59]}, "list_of_orders": [{"order": "the ground state's order (spins opposed in 2/3 of the Mn–Mn pairs at 8.38 Å and 2/3 at 9.09 Å)", "energy_meV_per_magnetic_atom": -0.5}, {"order": "spins opposed in 2/3 of the Mn–Mn pairs at 8.38 Å and 1/3 at 9.09 Å", "energy_meV_per_magnetic_atom": -0.4}, {"order": "spins opposed in none of the Mn–Mn pairs at 8.38 Å and all at 9.09 Å", "energy_meV_per_magnetic_atom": -0.3}, {"order": "parallel spins", "energy_meV_per_magnetic_atom": 0}]}, "ground_state": {"method": "r²SCAN+U+rVV10", "program": "dft", "energy_above_hull_meV_per_atom": 50}, "notes_on_the_results": {"notes": ["By their coarse meshes of k-points, the list's energies can be several meV off.", "The magnetic order is undecided, since the lowest states are too close to rank with confidence. One of them has a net moment of 5.0 μB per formula unit, and the values are for another. Spins are opposed in 2/3 of the Mn–Mn pairs at 8.38 Å and in 2/3 at 9.09 Å. The spins form alternating (012) layers, 6.1 Å apart. With its spins parallel, the net moment is 5.00 μB per formula unit, which counts the spin outside the spheres too. The spins lie 8.4 Å or more apart and hardly couple, so they would be paramagnetic at all but the lowest temperatures.", "This is the lowest state found from four collinear starts. The list's distances and energies, per Mn, are from rougher runs with fewer k-points, on the structure relaxed from parallel spins. With the full k-points, and relaxed only where that promised a gain, this state lies 0.5 meV per Mn below parallel spins. Relaxing this order promised next to no gain, so its structure is the one to which the parallel start relaxed."]}}